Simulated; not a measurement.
{"material": "PtAl₂ on 6H-SiC(0001)", "family": "contacts to silicon carbide", "design": {"semiconductor": "6H-SiC", "face": "(0001)", "contact": "PtAl2"}, "name": "PtAl₂ on 6H-SiC(0001)", "semiconductor": "6H-SiC", "semiconductor_face": "(0001)", "contact": "PtAl2", "contact_structure": "relaxed from COD 9009032", "contact_space_group": "Fm-3m", "spin": "none, so any magnetic order is left out", "terminating_element": null, "segregated_element": null, "method": "Periodic cells of alternating semiconductor and contact, each with two interfaces and its own orientation of the contact, which takes the strain. The learned potential PET-MAD chose each cell's endings and arrangement. Our DFT code then relaxed all but the semiconductor's middle in r²SCAN (PAW, 480 eV). A barrier joins r²SCAN's Fermi level to the bulk's HSE06 band edges through the electrostatic potential in that middle, with spin–orbit coupling in the valence edge. It is the named face's, and the interface energy is the mean of that face's and the opposite one's. The interface energy is against the bulk semiconductor and the strained contact, whose strain energy is the learned potential's, at the chemical potentials given, which are in the middle of any range that is left free, and against the pure element for any added atoms. That with no reservoir has each cell at the potentials that favour it least, of those that the two crystals allow. A relaxation has settled once its forces are under 0.12 eV/Å and the next step promises under 0.03 eV, or once they are under 0.35 eV/Å and two steps have gained under 0.03 eV.", "check_against_measurements": {"summary": "This method failed its comparison with measurements on such contacts. Against 8 published barriers of cleanly laid or reacted contacts on bare 6H-SiC, it was 0.39 eV off (root mean square), and 0.18 eV too high on average. Seven more, on oxygen-covered 3C-SiC, were 0.71 eV too low. Over all 15, the difference between two contacts was 0.51 eV off, which is worse than the 0.41 eV of predicting none, and had the right sign in only 12 of 23 pairs that differ by 0.2 eV or more. Most compounds, and interface energies, are unchecked. The calculated gaps are 0.11 to 0.14 eV under the measured ones in Hara's thesis (Kyoto University). So these values are this method's, and aren't known to be a real contact's.", "properties": {}}, "notes": ["with one cell, the barrier is that of the arrangement found, and another search could give a different one", "on this polar face the barrier is rough, as the potential's slope in the semiconductor's middle is followed in a straight line to the face", "every interface is clean and at 0 K; the search lets the outer 3 to 4 Å of each crystal mix, which for a reactive metal can take up most or all of the contact, as that may be only 11 Å thick", "the search is short and can miss the lowest arrangement, and the barriers have no image lowering or band bending", "the k-mesh is shifted to leave out the zone's centre, so states at a band's very edge aren't sampled; a negative barrier means that the Fermi level lies in the band, and its size is rough", "VASP supplied the band edges' small steps from the k-mesh to the true extrema, and the spin–orbit shift", "the search could add or remove outer atoms, so the element that meets the contact needn't be the one that usually ends this face"], "electron_barrier_eV": 1.4, "hole_barrier_eV": 1.51, "hse06_band_gap_eV": 2.91, "interface_energy_J_per_m2": 2.03, "interface_energy_with_no_reservoir_J_per_m2": 3.28, "values_are": "means over the cells", "cells_without_a_result": 0, "barrier_standard_error_eV": 0.27, "barrier_standard_error_is": "from the 0.27 eV by which such a contact's cells usually scatter", "chemical_potentials_against_the_elements_eV": {"Si": -0.36, "C": -0.36, "Pt": -1.45, "Al": -0.73}, "cells": [{"contact_face": "(111)", "contact_strains_percent": [-2.5, -2.5], "area_angstrom2": 57.4, "formula": "C63Al32Pt20Si72", "electron_barrier_eV": 1.4, "hole_barrier_eV": 1.51, "interface_energy_J_per_m2": 2.03, "rough_electron_barrier_at_the_opposite_face_eV": 1.13, "k_mesh": [4, 4, 1], "largest_force_eV_per_angstrom": 0.103, "relaxation_settled": true, "thickest_mixed_layer_angstrom": 0.0, "contact_atoms": 52, "contact_atoms_over_3.6_angstrom_from_the_semiconductors": 35, "structure_from_the_learned_potential": {"lattice_angstrom": [[-1.538, 7.993, 0.0], [-6.153, -5.329, 0.0], [2.067, 3.031, 40.748]], "species": ["Al", "Al", "Al", "Al", "Al", "Al", "Al", "Al", "Pt", "Pt", "Pt", "Pt", "Si", "Si", "Si", "Si", "Si", "Si", "Si", "C", "C", "C", "C", "C", "C", "C", "Si", "Si", "Si", "Si", "Si", "Si", "Si", "C", "C", "C", "C", "C", "C", "C", "Si", "Si", "Si", "Si", "Si", "Si", "Si", "C", "C", "C", "C", "C", "C", "C", "Si", "Si", "Si", "Si", "Si", "Si", "Si", "C", "C", "C", "C", "C", "C", "C", "Si", "Si", "Si", "Si", "Si", "Si", "Si", "C", "C", "C", "C", "C", "C", "C", "Si", "Si", "Si", "Si", "Si", "Si", "Si", "C", "C", "C", "C", "C", "C", "C", "Si", "Si", "Si", "Si", "Si", "Si", "Si", "C", "C", "C", "C", "C", "C", "C", "Si", "Si", "Si", "Si", "Si", "Si", "Si", "C", "C", "C", "C", "C", "C", "C", "Si", "Si", "Si", "Si", "Si", "Si", "Si", "C", "C", "C", "C", "C", "C", "C", "Si", "Si", "Si", "Si", "Si", "Si", "Si", "Si", "Si", "Pt", "Pt", "Pt", "Pt", "Al", "Al", "Al", "Al", "Al", "Al", "Al", "Al", "Pt", "Pt", "Pt", "Pt", "Al", "Al", "Al", "Al", "Al", "Al", "Al", "Al", "Pt", "Pt", "Pt", "Pt", "Al", "Al", "Al", "Al", "Al", "Al", "Al", "Al", "Pt", "Pt", "Pt", "Pt"], "cartesian_positions_angstrom": [[-6.154, 1.779, -16.424], [-2.401, 0.453, -16.36], [-3.028, 4.521, -16.36], [-5.342, -2.301, -16.36], [-4.846, -0.059, -14.828], [-5.222, 3.831, -14.826], [-2.25, 6.891, -14.822], [-1.543, 2.673, -14.675], [-2.594, 0.216, -13.769], [-3.141, 4.803, -13.767], [-5.038, -2.345, -13.766], [-6.156, 1.776, -13.757], [-3.077, -1.774, -12.43], [-1.351, 5.731, -12.328], [-5.124, -4.361, -12.327], [-4.295, 1.287, -12.325], [-2.926, 3.21, -12.106], [-1.32, 1.192, -12.108], [-6.527, -1.746, -12.104], [-3.078, -1.776, -10.512], [-6.182, 3.574, -10.456], [-1.543, 6.182, -10.456], [-4.584, 0.9, -10.454], [-1.544, 0.9, -10.283], [-3.064, 3.551, -10.281], [-6.162, -1.787, -10.279], [-6.154, 1.776, -9.846], [-4.634, 4.445, -9.818], [-1.534, -0.907, -9.819], [-4.603, -0.876, -9.816], [-3.082, 1.77, -9.684], [-1.542, 4.448, -9.683], [-6.148, -3.555, -9.683], [-6.155, 1.775, -7.926], [-4.631, 4.449, -7.906], [-1.54, -0.906, -7.907], [-4.601, -0.881, -7.905], [-3.083, 1.773, -7.824], [-1.539, 4.447, -7.823], [-6.15, -3.557, -7.823], [-4.63, 2.671, -7.248], [-6.141, 0.007, -7.246], [-1.539, 7.977, -7.246], [-3.09, 5.327, -7.236], [-3.07, -0.01, -7.236], [-4.612, -2.655, -7.236], [-1.54, 2.664, -7.203], [-4.614, -2.659, -5.345], [-6.146, 0.004, -5.351], [-3.074, -0.005, -5.346], [-4.624, 2.669, -5.352], [-0.002, -0.01, -5.352], [-1.54, 2.664, -5.326], [-3.084, 5.328, -5.346], [-6.152, -3.557, -4.72], [-1.538, 4.445, -4.72], [-4.613, -0.887, -4.717], [-6.154, 1.776, -4.718], [-1.539, -0.892, -4.716], [-3.082, 1.776, -4.72], [-4.619, 4.442, -4.716], [-6.153, -3.553, -2.831], [-1.538, 4.441, -2.831], [-4.615, -0.888, -2.831], [-6.153, 1.776, -2.831], [-1.538, -0.888, -2.831], [-3.077, 1.776, -2.831], [-4.615, 4.441, -2.831], [-1.538, 0.888, -2.204], [-3.077, 3.553, -2.204], [-6.153, -1.776, -2.204], [-1.538, 6.217, -2.204], [-3.077, -1.776, -2.204], [-4.615, 0.888, -2.204], [-6.153, 3.553, -2.204], [-1.538, 0.888, -0.317], [-3.077, 3.553, -0.317], [-6.153, -1.776, -0.317], [-1.538, 6.217, -0.317], [-3.077, -1.776, -0.317], [-4.615, 0.888, -0.317], [-6.153, 3.553, -0.317], [-4.615, -2.664, 0.314], [-6.153, 0.0, 0.314], [-3.077, 0.0, 0.314], [-4.615, 2.664, 0.314], [0.0, 0.0, 0.314], [-1.538, 2.664, 0.314], [-3.077, 5.329, 0.314], [-4.615, -2.664, 2.206], [-6.153, 0.0, 2.206], [-3.077, 0.0, 2.206], [-4.615, 2.664, 2.206], [0.0, 0.0, 2.206], [-1.538, 2.664, 2.206], [-3.077, 5.329, 2.206], [-1.538, 0.888, 2.831], [-3.077, 3.553, 2.831], [-6.153, -1.776, 2.831], [-1.538, 6.217, 2.831], [-3.077, -1.776, 2.831], [-4.615, 0.888, 2.831], [-6.153, 3.553, 2.831], [-1.543, 0.885, 4.721], [-3.074, 3.551, 4.713], [-6.152, -1.778, 4.724], [-1.538, 6.216, 4.726], [-3.071, -1.776, 4.719], [-4.615, 0.897, 4.72], [-6.155, 3.554, 4.715], [-6.16, -3.562, 5.347], [-1.542, 4.436, 5.352], [-4.608, -0.881, 5.337], [-6.155, 1.784, 5.351], [-1.536, -0.887, 5.36], [-3.076, 1.781, 5.354], [-4.612, 4.436, 5.336], [-4.618, 4.429, 7.214], [-4.602, -0.873, 7.216], [-6.161, -3.572, 7.236], [-1.552, 4.435, 7.244], [-6.154, 1.786, 7.242], [-3.072, 1.792, 7.25], [-1.534, -0.885, 7.261], [-4.618, -2.666, 7.798], [-6.157, 0.004, 7.827], [-3.106, 5.326, 7.872], [-3.062, 0.027, 7.882], [-1.522, 2.657, 7.892], [-4.615, 2.665, 7.89], [-7.686, 2.654, 7.922], [-4.62, -2.653, 9.636], [-6.155, -0.01, 9.691], [-3.151, 5.32, 9.768], [-3.052, 0.07, 9.787], [-4.617, 2.664, 9.802], [-1.481, 2.661, 9.818], [-7.673, 2.63, 9.864], [-4.599, -0.879, 10.253], [-1.564, 4.474, 10.326], [-4.728, 4.437, 10.42], [-6.114, 1.703, 10.476], [-6.043, -3.56, 10.473], [-1.571, -0.906, 10.481], [-3.046, 1.853, 10.51], [-4.229, -1.182, 12.499], [-1.657, 5.25, 12.531], [-4.8, -3.557, 12.69], [-5.601, 0.875, 12.795], [-2.598, 2.922, 12.817], [-1.829, -1.092, 12.925], [-4.107, 4.656, 13.767], [-7.315, 2.396, 13.759], [-6.453, -2.029, 13.77], [-3.23, 0.81, 13.837], [-5.633, 0.406, 15.358], [-4.812, -3.61, 15.412], [-2.542, 3.014, 15.457], [-1.789, -0.994, 15.492], [-4.069, 4.776, 16.369], [-7.161, 2.171, 16.354], [-3.324, 0.809, 16.39], [-6.369, -1.834, 16.305], [-1.005, 1.282, 17.284], [-4.078, -1.422, 17.297], [-1.754, 5.26, 17.285], [-4.865, 2.578, 17.321], [-4.076, 4.806, 18.95], [-7.169, 2.14, 18.938], [-3.322, 0.817, 18.956], [-6.379, -1.846, 18.912], [-4.872, 2.586, 19.901], [-1.759, 5.242, 19.882], [-4.08, -1.401, 19.89], [-1.005, 1.264, 19.862], [-1.758, -0.968, 20.799], [-4.86, -3.611, 20.808], [-2.556, 3.026, 20.803], [-5.621, 0.365, 20.857], [-4.904, 2.585, 22.481], [-1.752, 5.217, 22.471], [-4.068, -1.365, 22.476], [-1.013, 1.257, 22.453], [-5.626, 0.369, 23.48], [-2.597, 2.998, 23.365], [-4.866, -3.567, 23.368], [-1.724, -0.989, 23.364]]}, "structure_relaxed_in_r2scan": {"lattice_angstrom": [[-1.538, 7.993, 0.0], [-6.153, -5.329, 0.0], [2.123, 3.11, 40.68]], "species": ["Al", "Al", "Al", "Al", "Al", "Al", "Al", "Al", "Pt", "Pt", "Pt", "Pt", "Si", "Si", "Si", "Si", "Si", "Si", "Si", "C", "C", "C", "C", "C", "C", "C", "Si", "Si", "Si", "Si", "Si", "Si", "Si", "C", "C", "C", "C", "C", "C", "C", "Si", "Si", "Si", "Si", "Si", "Si", "Si", "C", "C", "C", "C", "C", "C", "C", "Si", "Si", "Si", "Si", "Si", "Si", "Si", "C", "C", "C", "C", "C", "C", "C", "Si", "Si", "Si", "Si", "Si", "Si", "Si", "C", "C", "C", "C", "C", "C", "C", "Si", "Si", "Si", "Si", "Si", "Si", "Si", "C", "C", "C", "C", "C", "C", "C", "Si", "Si", "Si", "Si", "Si", "Si", "Si", "C", "C", "C", "C", "C", "C", "C", "Si", "Si", "Si", "Si", "Si", "Si", "Si", "C", "C", "C", "C", "C", "C", "C", "Si", "Si", "Si", "Si", "Si", "Si", "Si", "C", "C", "C", "C", "C", "C", "C", "Si", "Si", "Si", "Si", "Si", "Si", "Si", "Si", "Si", "Pt", "Pt", "Pt", "Pt", "Al", "Al", "Al", "Al", "Al", "Al", "Al", "Al", "Pt", "Pt", "Pt", "Pt", "Al", "Al", "Al", "Al", "Al", "Al", "Al", "Al", "Pt", "Pt", "Pt", "Pt", "Al", "Al", "Al", "Al", "Al", "Al", "Al", "Al", "Pt", "Pt", "Pt", "Pt"], "cartesian_positions_angstrom": [[-6.176, 1.793, -16.433], [-2.421, 0.45, -16.365], [-3.036, 4.502, -16.376], [-5.361, -2.301, -16.36], [-4.849, -0.008, -14.876], [-5.246, 3.835, -14.872], [-2.233, 6.902, -14.86], [-1.535, 2.675, -14.737], [-2.615, 0.143, -13.775], [-3.17, 4.845, -13.783], [-4.988, -2.3, -13.782], [-6.166, 1.796, -13.779], [-3.073, -1.782, -12.394], [-1.344, 5.72, -12.335], [-5.141, -4.336, -12.337], [-4.286, 1.308, -12.343], [-2.922, 3.247, -12.114], [-1.351, 1.168, -12.119], [-6.506, -1.774, -12.106], [-3.075, -1.777, -10.491], [-6.187, 3.577, -10.459], [-1.534, 6.178, -10.46], [-4.579, 0.912, -10.46], [-1.543, 0.905, -10.285], [-3.056, 3.55, -10.282], [-6.164, -1.791, -10.28], [-6.15, 1.78, -9.851], [-4.631, 4.442, -9.814], [-1.529, -0.904, -9.817], [-4.603, -0.871, -9.816], [-3.081, 1.771, -9.684], [-1.538, 4.448, -9.681], [-6.145, -3.556, -9.681], [-6.154, 1.776, -7.926], [-4.628, 4.449, -7.902], [-1.536, -0.905, -7.905], [-4.599, -0.88, -7.904], [-3.082, 1.774, -7.825], [-1.535, 4.448, -7.824], [-6.148, -3.559, -7.824], [-4.628, 2.671, -7.249], [-6.137, 0.008, -7.248], [-1.537, 7.977, -7.247], [-3.087, 5.328, -7.236], [-3.068, -0.009, -7.237], [-4.61, -2.655, -7.237], [-1.537, 2.665, -7.208], [-4.612, -2.66, -5.344], [-6.143, 0.006, -5.351], [-3.072, -0.004, -5.344], [-4.623, 2.669, -5.352], [0.001, -0.01, -5.35], [-1.538, 2.665, -5.328], [-3.081, 5.327, -5.344], [-6.151, -3.556, -4.719], [-1.534, 4.445, -4.719], [-4.611, -0.887, -4.716], [-6.152, 1.777, -4.717], [-1.538, -0.892, -4.716], [-3.081, 1.777, -4.719], [-4.617, 4.442, -4.716], [-6.153, -3.553, -2.831], [-1.538, 4.441, -2.831], [-4.615, -0.888, -2.831], [-6.153, 1.776, -2.831], [-1.538, -0.888, -2.831], [-3.077, 1.776, -2.831], [-4.615, 4.441, -2.831], [-1.538, 0.888, -2.204], [-3.077, 3.553, -2.204], [-6.153, -1.776, -2.204], [-1.538, 6.217, -2.204], [-3.077, -1.776, -2.204], [-4.615, 0.888, -2.204], [-6.153, 3.553, -2.204], [-1.538, 0.888, -0.317], [-3.077, 3.553, -0.317], [-6.153, -1.776, -0.317], [-1.538, 6.217, -0.317], [-3.077, -1.776, -0.317], [-4.615, 0.888, -0.317], [-6.153, 3.553, -0.317], [-4.615, -2.664, 0.314], [-6.153, 0.0, 0.314], [-3.077, 0.0, 0.314], [-4.615, 2.664, 0.314], [0.0, 0.0, 0.314], [-1.538, 2.664, 0.314], [-3.077, 5.329, 0.314], [-4.615, -2.664, 2.206], [-6.153, 0.0, 2.206], [-3.077, 0.0, 2.206], [-4.615, 2.664, 2.206], [0.0, 0.0, 2.206], [-1.538, 2.664, 2.206], [-3.077, 5.329, 2.206], [-1.538, 0.888, 2.831], [-3.077, 3.553, 2.831], [-6.153, -1.776, 2.831], [-1.538, 6.217, 2.831], [-3.077, -1.776, 2.831], [-4.615, 0.888, 2.831], [-6.153, 3.553, 2.831], [-1.543, 0.884, 4.719], [-3.076, 3.547, 4.711], [-6.155, -1.783, 4.722], [-1.54, 6.212, 4.724], [-3.074, -1.78, 4.717], [-4.616, 0.891, 4.717], [-6.155, 3.55, 4.712], [-6.158, -3.566, 5.344], [-1.544, 4.432, 5.347], [-4.611, -0.886, 5.334], [-6.157, 1.778, 5.345], [-1.538, -0.89, 5.355], [-3.077, 1.777, 5.348], [-4.614, 4.431, 5.333], [-4.618, 4.418, 7.209], [-4.604, -0.884, 7.209], [-6.157, -3.581, 7.232], [-1.552, 4.427, 7.238], [-6.156, 1.772, 7.236], [-3.072, 1.785, 7.243], [-1.537, -0.893, 7.252], [-4.614, -2.674, 7.801], [-6.156, -0.01, 7.822], [-3.11, 5.317, 7.866], [-3.067, 0.018, 7.871], [-1.521, 2.645, 7.88], [-4.621, 2.652, 7.884], [-7.685, 2.641, 7.916], [-4.61, -2.659, 9.645], [-6.164, -0.026, 9.692], [-3.148, 5.308, 9.755], [-3.065, 0.052, 9.774], [-4.62, 2.644, 9.8], [-1.487, 2.64, 9.809], [-7.669, 2.62, 9.856], [-4.609, -0.892, 10.257], [-1.572, 4.451, 10.308], [-4.714, 4.414, 10.422], [-6.114, 1.696, 10.466], [-6.044, -3.57, 10.47], [-1.572, -0.908, 10.458], [-3.058, 1.825, 10.484], [-4.12, -1.222, 12.521], [-1.734, 5.259, 12.521], [-4.811, -3.52, 12.684], [-5.649, 0.587, 12.754], [-2.508, 2.985, 12.702], [-1.802, -1.083, 12.904], [-4.096, 4.652, 13.715], [-7.204, 2.346, 13.674], [-6.391, -1.936, 13.757], [-3.226, 0.875, 13.722], [-5.568, 0.459, 15.343], [-4.796, -3.583, 15.33], [-2.49, 3.055, 15.366], [-1.759, -0.937, 15.426], [-4.041, 4.788, 16.304], [-7.124, 2.193, 16.29], [-3.284, 0.866, 16.303], [-6.338, -1.811, 16.283], [-0.975, 1.288, 17.234], [-4.032, -1.383, 17.244], [-1.736, 5.286, 17.24], [-4.845, 2.592, 17.266], [-4.032, 4.882, 18.884], [-7.127, 2.209, 18.881], [-3.277, 0.884, 18.868], [-6.315, -1.763, 18.867], [-4.83, 2.65, 19.827], [-1.719, 5.308, 19.822], [-4.02, -1.338, 19.84], [-0.969, 1.34, 19.782], [-1.705, -0.901, 20.73], [-4.827, -3.562, 20.732], [-2.523, 3.082, 20.718], [-5.587, 0.42, 20.774], [-4.876, 2.681, 22.397], [-1.706, 5.32, 22.405], [-3.998, -1.279, 22.409], [-0.972, 1.358, 22.365], [-5.573, 0.442, 23.382], [-2.573, 3.081, 23.278], [-4.841, -3.475, 23.292], [-1.666, -0.882, 23.29]]}}], "notes_on_the_results": {"notes": ["the search could add or remove atoms at the chemical potentials given, as if from a reservoir, and the interface energy includes what that gained; had the two crystals been their only source, with pure elements left over, the same cells would give 3.28 J/m², or less if those elements reacted in turn"]}, "run_times": ["structure search with the learned potential PET-MAD (187 atoms): 958 s on 16 vCPUs (AMD EPYC).", "r²SCAN relaxation in our DFT code (187 atoms): 147 s on 16 vCPUs (AMD EPYC).", "r²SCAN single point in our DFT code (187 atoms): 504 s on 16 vCPUs (AMD EPYC)."]}